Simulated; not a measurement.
{"formula": "ErMnO3", "space_group": "P6_3cm", "property": "refractive index and optical absorption", "method": {"name": "r²SCAN+U by independent particles, moved to HSE06's gap, without excitons, local fields, phonons or spin–orbit coupling", "program": "our DFT code", "known_error": "We have no test on magnets or with 4f electrons held in the core, and in our tests on 54 other crystals with direct gaps over 1.2 eV, it missed the refractive index measured below the gap by 3% on average."}, "notes": ["The onsets share the error of HSE06's gap. In our tests on 44 magnetic insulators of 3d metals, HSE06 missed the measured gap, mostly an edge of absorption, by 0.7 eV on average, and was usually too wide.", "The remaining notes are on the crystal's structure and ground state.", "Er is calculated as trivalent, with its 4f electrons held in the core, so their moment and levels are left out. Its PAW file is pslibrary's, regenerated with an added f projector that was set by agreement with VASP.", "In our tests on oxides, the gap in r²SCAN with a U missed measured ones by 0.5 eV on average, and was about as often too wide as too narrow.", "r²SCAN+U can choose the wrong magnetic order, or give one to a crystal that really has none."], "caution": "Some of these results are doubtful; see the notes after them.", "structure": {"cell": {"a": 6.076, "c": 11.388}, "sites": [["Er", "2a", 0, 0, 0], ["Er", "4b", "1/3", "2/3", 0.0454], ["Mn", "6c", 0.3336, 0, 0.2758], ["O", "2a", 0, 0, 0.3007], ["O", "4b", "1/3", "2/3", 0.2547], ["O", "6c", 0.3051, 0, 0.1117], ["O", "6c", 0.361, 0, 0.4397]], "relaxed_in": "r²SCAN+U (U = 1.7 eV on Mn)", "starting_structure": "a measured one from the Crystallography Open Database"}, "values": {"refractive_index_at_long_wavelengths": 2.08, "electronic_permittivity": 4.31, "refractive_index_at_589_nm": 2.17, "refractive_index_at_589_nm_by_polarisation": {"across c": 2.16, "along c": 2.21}, "birefringence_at_long_wavelengths": 0.101, "birefringence_at_589_nm": 0.065, "abbe_number": null, "onset_of_direct_absorption_at_1_per_μm_eV": 2.65, "onset_above_band_gap_eV": 0.01, "onset_of_direct_absorption_at_10_per_μm_eV": 4.03, "direct_absorption_at_589_nm_per_μm": 0, "efficiency_of_an_ideal_solar_cell_0.5_μm_thick_by_direct_absorption_percent": 9.7}, "ground_state": {"method": "r²SCAN+U", "program": "our DFT code", "energy_above_hull_meV_per_atom": 0, "magnetic_order_without_4f_moments": "ferrimagnetic", "kind_of_order_is_decided_in_this_method": false}, "notes_on_the_results": {"notes": ["Every transition is moved up by 1.31 eV, which makes the least direct gap 2.64 eV, as in HSE06. That is also its band gap.", "The transition across r²SCAN+U's least direct gap, at Γ, is weak: its Kane energy 2|p|²/m is 0.38 eV, as a mean over polarisations (0.57 across c and 0.00 along c). No transition at that point up to 3.0 eV higher has a mean Kane energy of 1 eV.", "Some polarisation reaches 1 per μm at 2.64 eV, and at 3.56 eV all of them do, a spread of 0.92 eV. By axis, it is first reached at 2.64 eV across c and 3.56 eV along c.", "Up to 10 eV, the mean ε₂, smoothed by 0.1 eV, has peaks of 1.1 at 2.9 eV, 1.9 at 4.2 eV and 3.8 at 7.4 eV.", "The mean index rises by 0.1448 from 656 to 486 nm, for an Abbe number of 8.1, which doesn't count, since the crystal absorbs at or near those wavelengths.", "Sunlight (AM1.5G) offers 4.6 mA/cm² above the band gap of 2.64 eV, of which a film 500 nm thick on a mirror, with no reflection at its front, absorbs 4.5. With only the radiative loss of a perfect absorber with that gap, a film's efficiency would be 9.7%.", "In a magnet one shift for all transitions is crude, and those within an ion's own shell, which colour many such crystals, are missing. Its magnetic order, with its orbitals, has less symmetry than the given structure, and so adds to any difference between polarisations. Domains, or warmth, would average that part out. The 4f electrons of Er are held in the core, so every transition from or to them is missing, and the real crystal can absorb light below these onsets.", "The order of its spins splits polarisations that the given structure makes alike, so the spread of the onsets is unsure, and the birefringence may owe something to that order.", "The remaining notes are on the crystal's structure and ground state.", "The magnetic order is undecided, since the lowest states are too close to rank with confidence.", "The gap depends on the order: in r²SCAN+U and on the same k-points, another state, with opposed spins and no net moment, has a gap that is 0.06 eV wider."]}, "run_times": {"this_property": ["Our DFT code, HSE06 single point with band energies (30 atoms, 24 k-points, bands at 3 k-points, spin-polarised): 11 min on 16 vCPUs (AMD EPYC).", "Our DFT code, r²SCAN+U single point with independent-particle optics (30 atoms, 320 k-points, 278 bands, k·p interpolation between the k-points, spin-polarised): 6.3 min on 16 vCPUs (AMD EPYC).", "Our DFT code, r²SCAN+U single point with independent-particle optics (30 atoms, 320 k-points, 1 k-point for the optics, 98 empty bands, spin-polarised): 3.8 min on 16 vCPUs (AMD EPYC).", "Together these used 5.6 vCPU-hours."]}}